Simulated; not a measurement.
{"formula": "C4H7ONICl", "space_group": "P-1", "property": "effective masses", "method": {"name": "r²SCAN+rVV10 without spin–orbit coupling or phonons, as the bare bands' conductivity masses, averaged over each edge's carriers at 300 K", "program": "The DFT code and BoltzTraP2 26.3.1", "known_error": "We have no test on crystals of molecules or on bands as narrow as its electrons', whose masses depend strongly on the functional, and whose real carriers often hop as small polarons."}, "notes": ["A carrier's mass is the harmonic mean over directions.", "The distance to the next band is the least at one k-point, among the states within 0.1 eV of the edge.", "Spin–orbit coupling on its heavy atoms can change the masses markedly.", "Values are capped at 50 mₑ. A heavier mass is only rough, and the interpolation's noise can make it far too light.", "Coordinates of k are in the reciprocal axes of the conventional cell.", "The remaining notes are on the crystal's structure and ground state.", "In a crystal of molecules, the gap in r²SCAN+rVV10 was typically 35 to 45% narrower than by G₀W₀ in our tests."], "values": {"electron_mass_mₑ": 8.7, "electron_masses_by_direction_mₑ": {"at 16° from [1−1−1]": 3.8, "at 21° from the normal to the bc plane": 14, "along [01−1]": "over 50"}, "electron_density_of_states_mass_mₑ": 12, "effective_density_of_conduction_states_at_300_K_per_cm3": 1.1e+21, "conduction_bottom_at": "near k = (0.39, 0.21, −0.06)", "distance_to_the_next_conduction_band_eV": 0.1, "hole_mass_mₑ": 2.7, "hole_masses_by_direction_mₑ": {"at 16° from [1−1−1]": 1.2, "at 34° from the normal to the bc plane": 4.1, "at 8° from [01−1]": 13}, "hole_density_of_states_mass_mₑ": 4.4, "effective_density_of_valence_states_at_300_K_per_cm3": 2.3e+20, "valence_top_at": "zone-boundary point k = (0.5, 0, 0)", "distance_to_the_next_valence_band_eV": 0.04}, "structure": {"cell": {"a": 5.574, "b": 6.957, "c": 10.016, "alpha": 94.8, "beta": 105.97, "gamma": 107.57}, "sites": [["C", "2i", 0.0259, 0.31, 0.0358], ["C", "2i", 0.0601, 0.2942, 0.6616], ["C", "2i", 0.1023, 0.256, 0.8094], ["C", "2i", 0.1254, 0.5029, 0.1467], ["H", "2i", 0.1482, 0.7268, 0.3904], ["H", "2i", 0.1064, 0.4589, 0.2456], ["H", "2i", 0.1184, 0.1887, 0.6019], ["H", "2i", 0.1517, 0.2173, 0.0645], ["H", "2i", 0.1771, 0.7812, 0.9713], ["H", "2i", 0.1781, 0.4509, 0.6601], ["H", "2i", 0.3357, 0.5851, 0.1626], ["O", "2i", 0.2105, 0.129, 0.8557], ["N", "2i", 0.0238, 0.3609, 0.8971], ["I", "2i", 0.3921, 0.942, 0.7298], ["Cl", "2i", 0.4065, 0.2491, 0.3955]], "relaxed_in": "r²SCAN+rVV10", "starting_structure": "a measured one from the Crystallography Open Database"}, "ground_state": {"method": "r²SCAN+rVV10", "program": "dft", "energy_above_hull_meV_per_atom": 228, "magnetic_order": "none"}, "notes_on_the_results": {"notes": ["Electrons, whose edge lies at a point near k = (0.39, 0.21, −0.06): 3.78 mₑ at 16° from [1−1−1], 13.6 at 21° from the normal to the bc plane and 140 along [01−1], with a harmonic mean of 8.69. Their density-of-states mass, with all bands and valleys, is 12.3 mₑ. At the edge's own wavevector, the next band lies 0.23 eV higher. Among the states within 0.1 eV of the edge, that vertical distance falls to about 0.10 eV."]}, "run_times": {"this_property": ["r²SCAN+rVV10 single point with band energies, 6 runs (30 atoms, 30 k-points): from 9 s (bands at 2 k-points) to 24 s (bands at 320 k-points) on 16 vCPUs (AMD EPYC), summing to 1.7 min.", "BoltzTraP2, band interpolation and Boltzmann transport (30 atoms, 6 bands, 605 irreducible k-points): 7 s on 4 vCPUs (AMD EPYC).", "Together these used 27 vCPU-minutes."]}}